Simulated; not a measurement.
{"formula": "C7H5Cl2NO", "space_group": "P-1", "property": "electric field gradients and quadrupole couplings", "method": {"name": "r²SCAN+rVV10", "program": "dft", "known_error": "In our tests on 74 crystals, 83 quadrupole couplings of various elements lay typically 10% from the measured ones, and within 25% four times in five, though small ones can be far off."}, "notes": ["The gradients are for atoms at rest. Vzz is the tensor's principal value of largest size. A coupling is the size of eQVzz/h, for the isotope's tabulated quadrupole moment Q (Stone, IAEA, INDC(NDS)-0833, 2021). A site's number counts its element's sites in the structure's order.", "Our tests had no ²H, and no ¹⁴N in a molecule. Where water or a CH₃, NH₃ or NH₄ group turns, a measured coupling is an average, and can be far smaller.", "The remaining notes are on the crystal's structure and ground state.", "In a crystal of molecules, the gap in r²SCAN+rVV10 was typically 35 to 45% narrower than by G₀W₀ in our tests."], "caution": "The crystal's structure or ground state is in some doubt; see the notes after the results.", "structure": {"cell": {"a": 3.673, "b": 14.357, "c": 13.915, "alpha": 89.43, "beta": 83.14, "gamma": 87.71}, "sites": [["C", "2i", 0.0687, 0.2526, 0.0853], ["C", "2i", 0.129, 0.279, 0.1791], ["C", "2i", 0.1582, 0.1586, 0.0615], ["C", "2i", 0.0843, 0.688, 0.9863], ["C", "2i", 0.2667, 0.2166, 0.2436], ["C", "2i", 0.2956, 0.0953, 0.125], ["C", "2i", 0.3364, 0.4007, 0.6459], ["C", "2i", 0.3493, 0.1248, 0.2166], ["C", "2i", 0.3947, 0.3725, 0.7386], ["C", "2i", 0.3566, 0.8133, 0.5012], ["C", "2i", 0.4116, 0.3378, 0.5707], ["C", "2i", 0.4029, 0.7796, 0.3212], ["C", "2i", 0.4543, 0.7542, 0.4167], ["C", "2i", 0.5234, 0.2824, 0.7551], ["H", "2i", 0.2318, 0.4702, 0.6311], ["H", "2i", 0.1618, 0.494, 0.0614], ["H", "2i", 0.3099, 0.2407, 0.3147], ["H", "2i", 0.2318, 0.7807, 0.5676], ["H", "2i", 0.3397, 0.4203, 0.7988], ["H", "2i", 0.2198, 0.7222, 0.0408], ["H", "2i", 0.3601, 1.0085, 0.5732], ["H", "2i", 0.3638, 0.0243, 0.102], ["H", "2i", 0.4592, 0.0771, 0.2676], ["H", "2i", 0.4293, 0.7406, 0.1731], ["O", "2i", 0.2178, 0.5606, 0.0669], ["O", "2i", 0.2818, 0.9438, 0.5857], ["N", "2i", 0.056, 0.5996, 0.991], ["N", "2i", 0.4118, 0.9006, 0.4999], ["Cl", "2i", 0.1053, 0.1194, 0.9462], ["Cl", "2i", -0.0219, 0.6086, 0.7795], ["Cl", "2i", 0.2299, 0.8898, 0.2944], ["Cl", "2i", 0.3221, 0.3744, 0.4561]], "relaxed_in": "r²SCAN+rVV10", "starting_structure": "a measured one from the Crystallography Open Database"}, "values": {"sites": {"C1": {"Vzz_1e21_V_per_m2": 1.31, "asymmetry": 0.12}, "C2": {"Vzz_1e21_V_per_m2": -3.24, "asymmetry": 0.77}, "C3": {"Vzz_1e21_V_per_m2": -3.36, "asymmetry": 0.79}, "C4": {"Vzz_1e21_V_per_m2": 1.97, "asymmetry": 0.36}, "C5": {"Vzz_1e21_V_per_m2": 2.46, "asymmetry": 0.35}, "C6": {"Vzz_1e21_V_per_m2": 2.54, "asymmetry": 0.33}, "C7": {"Vzz_1e21_V_per_m2": 2.45, "asymmetry": 0.32}, "C8": {"Vzz_1e21_V_per_m2": 3.42, "asymmetry": 0.1}, "C9": {"Vzz_1e21_V_per_m2": 3.3, "asymmetry": 0.06}, "C10": {"Vzz_1e21_V_per_m2": 1.86, "asymmetry": 0.33}, "C11": {"Vzz_1e21_V_per_m2": -3.36, "asymmetry": 0.78}, "C12": {"Vzz_1e21_V_per_m2": -3.25, "asymmetry": 0.74}, "C13": {"Vzz_1e21_V_per_m2": 1.29, "asymmetry": 0.16}, "C14": {"Vzz_1e21_V_per_m2": 2.41, "asymmetry": 0.33}, "H1": {"Vzz_1e21_V_per_m2": 2.88, "asymmetry": 0.08, "isotope": "2H", "quadrupole_coupling_size_MHz": 0.199, "highest_NQR_line_MHz": 0.153}, "H2": {"Vzz_1e21_V_per_m2": 2.9, "asymmetry": 0.23, "isotope": "2H", "quadrupole_coupling_size_MHz": 0.201, "highest_NQR_line_MHz": 0.162}, "H3": {"Vzz_1e21_V_per_m2": 2.87, "asymmetry": 0.06, "isotope": "2H", "quadrupole_coupling_size_MHz": 0.199, "highest_NQR_line_MHz": 0.152}, "H4": {"Vzz_1e21_V_per_m2": 2.72, "asymmetry": 0.07, "isotope": "2H", "quadrupole_coupling_size_MHz": 0.188, "highest_NQR_line_MHz": 0.144}, "H5": {"Vzz_1e21_V_per_m2": 2.85, "asymmetry": 0.07, "isotope": "2H", "quadrupole_coupling_size_MHz": 0.197, "highest_NQR_line_MHz": 0.151}, "H6": {"Vzz_1e21_V_per_m2": 2.78, "asymmetry": 0.08, "isotope": "2H", "quadrupole_coupling_size_MHz": 0.192, "highest_NQR_line_MHz": 0.148}, "H7": {"Vzz_1e21_V_per_m2": 2.94, "asymmetry": 0.24, "isotope": "2H", "quadrupole_coupling_size_MHz": 0.203, "highest_NQR_line_MHz": 0.164}, "H8": {"Vzz_1e21_V_per_m2": 2.86, "asymmetry": 0.07, "isotope": "2H", "quadrupole_coupling_size_MHz": 0.197, "highest_NQR_line_MHz": 0.152}, "H9": {"Vzz_1e21_V_per_m2": 2.82, "asymmetry": 0.05, "isotope": "2H", "quadrupole_coupling_size_MHz": 0.195, "highest_NQR_line_MHz": 0.149}, "H10": {"Vzz_1e21_V_per_m2": 2.95, "asymmetry": 0.07, "isotope": "2H", "quadrupole_coupling_size_MHz": 0.204, "highest_NQR_line_MHz": 0.157}, "O1": {"Vzz_1e21_V_per_m2": 20.3, "asymmetry": 0.6, "isotope": "17O", "quadrupole_coupling_size_MHz": 12.6, "highest_NQR_line_MHz": 3.55}, "O2": {"Vzz_1e21_V_per_m2": 20.3, "asymmetry": 0.62, "isotope": "17O", "quadrupole_coupling_size_MHz": 12.6, "highest_NQR_line_MHz": 3.54}, "N1": {"Vzz_1e21_V_per_m2": -11.1, "asymmetry": 0.51, "isotope": "14N", "quadrupole_coupling_size_MHz": 5.48, "highest_NQR_line_MHz": 4.81}, "N2": {"Vzz_1e21_V_per_m2": -11.1, "asymmetry": 0.51, "isotope": "14N", "quadrupole_coupling_size_MHz": 5.5, "highest_NQR_line_MHz": 4.82}, "Cl1": {"Vzz_1e21_V_per_m2": 35.2, "asymmetry": 0.13, "Vzz_axis": "towards a neighbouring C", "isotope": "35Cl", "quadrupole_coupling_size_MHz": 69.5, "highest_NQR_line_MHz": 34.8}, "Cl2": {"Vzz_1e21_V_per_m2": 35.8, "asymmetry": 0.16, "Vzz_axis": "towards a neighbouring C", "isotope": "35Cl", "quadrupole_coupling_size_MHz": 70.7, "highest_NQR_line_MHz": 35.5}, "Cl3": {"Vzz_1e21_V_per_m2": 35.9, "asymmetry": 0.17, "Vzz_axis": "towards a neighbouring C", "isotope": "35Cl", "quadrupole_coupling_size_MHz": 71.0, "highest_NQR_line_MHz": 35.7}, "Cl4": {"Vzz_1e21_V_per_m2": 35.0, "asymmetry": 0.11, "Vzz_axis": "towards a neighbouring C", "isotope": "35Cl", "quadrupole_coupling_size_MHz": 69.1, "highest_NQR_line_MHz": 34.6}}}, "ground_state": {"method": "r²SCAN+rVV10", "program": "dft", "energy_above_hull_meV_per_atom": 400, "magnetic_order": "none"}, "notes_on_the_results": {"notes": ["By Löwdin's projections, Cl1's p orbital along the axis of Vzz holds 1.27 electrons, and the two across it 1.93 each on average; Cl2's p orbital along the axis of Vzz holds 1.27 electrons, and the two across it 1.93 each on average; Cl3's p orbital along the axis of Vzz holds 1.27 electrons, and the two across it 1.93 each on average. These counts move charge from anions to cations, so they compare only between sites with like neighbours, and to about 0.03 electron. In our tests such counts followed large changes of a gradient, but not always those of about 10%.", "The remaining notes are on the crystal's structure and ground state.", "The crystal's relaxation moved far from the starting structure.", "Its volume ends 7% smaller than in the measured structure from which it began. The calculation leaves out thermal and zero-point expansion."]}, "run_times": {"this_property": ["r²SCAN+rVV10 single point with electric field gradients (64 atoms, 64 k-points): 53 s on 16 vCPUs (Intel Xeon).", "r²SCAN+rVV10 single point (64 atoms, 64 k-points): 62 s on 16 vCPUs (Intel Xeon).", "Together these used 31 vCPU-minutes."]}}